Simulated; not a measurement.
{"fragment": "C2H5", "formula": "C2H5", "covered_by": "C2H5*, 6 in the cell, or 4.1 a nm²", "face": "θ-CuAl₂(001)", "about": "Part of a network of reactions for the thermal atomic layer deposition of CuAl2 on itself. The slab was cut from the crystal at rev-vdW-DF2's lattice (a = 6.044, c = 4.870 Å), and is 7.1 Å thick, with its lowest 55% of atoms held and Al outermost. In rev-vdW-DF2 it had the lowest surface energy of 29 endings of 9 low-index faces that aren't polar, each in its smallest cell, at chemical potentials midway between those of the film's equilibria with its two neighbouring solids. In rev-vdW-DF2's tests of this slab with Cl, CO and an adatom, a finer k-mesh than the energies' moved an energy of adsorption by up to 0.07 eV (5.8%), a wider cell (where the site was the same) by 0.02 eV (1.8%), and more held layers by 0.10 eV (8.0%), where the percentages are of those energies' mean size. The film is taken to be this form of the crystal, though it may grow in another, or be amorphous.", "method": "Plane-wave PAW DFT in our DFT code. rev-vdW-DF2 made the structures and vibrations, from starts that learned potentials proposed, and r²SCAN+rVV10, optB88-vdW and RPBE are single points on those structures. optB88-vdW is close kin to rev-vdW-DF2, so their agreement shows little. RPBE has no dispersion, so it binds large fragments too weakly, to the slab and to each other. A star marks what is adsorbed. Energies are electronic, with no zero-point energy unless they say so. PET-MAD ran with D3 dispersion. The slab is Al64Cu24, with its lowest 48 atoms held, in a cell of 1.46 nm² by 25 Å, with a dipole correction. Its k-mesh is 3×3 for structures and 3×3 for energies, which are extrapolated from a Gaussian smearing of 0.2 eV. Each energy had a search for lower electronic states. rev-vdW-DF2's also tested for a magnet, and the other methods have spin only where it found one. In a bond or a structure the slab's atoms are marked (s) and the layer's (l), and z is from the slab's highest atom under the layer alone. Atoms count as bonded within 1.22 times the sum of their covalent radii plus 0.1 Å, and hollows of different stacking aren't told apart. Wavenumbers are with the slab held still, so by the reduced mass the stretch of a bond to one of its atoms is too low, by up to about half where that atom is much the lighter. The layer is held still too, so the stretch of a heavy atom's bond to one of its light atoms can be several times too low. The layer's copies are spectators, and whatever the equation names is added to them. Every structure has that same count, which stay whole on the slab but are arranged anew, and its energy is taken against the layer alone, as its own search arranged it, which needn't be the lowest way. What is added can squeeze the spectators into the rest of a small cell, which can cost more than on a wide face at this coverage. Only a metal atom that is added, bare or in a complex, may bond to spectators, and not if one of its ligands is their like. Any other bond to one counts as another species, and so as another step. Whether such a layer would form, or last at a process's temperature, isn't tested here.", "the_layer_alone_in_rev-vdW-DF2": {"copies_by_their_bonds": {"C to 1 Al": 6}, "it_rebuilds_the_face": "It moves atoms of the slab by up to about 0.9 Å."}, "known_errors": ["Against 9 binding energies of H, O and small molecules on Ru, Rh and Ir, derived from measurements, the mean absolute error was 0.33 eV (29% of the mean size) in rev-vdW-DF2, 0.49 (43%) in r²SCAN+rVV10, 0.33 (29%) in optB88-vdW and 0.29 (25%) in RPBE. In rev-vdW-DF2, all of them were too strong. RPBE's error is mostly that of NH₃ and two alkanes, which it binds too weakly or not at all. In rev-vdW-DF2, 7 differences between them of over 0.2 eV (0.61 on average) were 25% off, and 100% had the right sign. So rev-vdW-DF2 missed our pass mark (0.2 eV and 25%, with differences under 50% off and 85% right in sign). Trends between faces are barely tested. No measured case had a halogen, a precursor or a large ligand, or was on Mo or a compound.", "That check is of clean faces. Among spectators only two values were checked, water's binding among O on Ru and CO's barrier to burning among O on Rh (with 0.44 of a layer, against the measured 0.5), and the mean absolute error was 0.18 eV (20% of the mean size) in rev-vdW-DF2, 0.33 (37%) in r²SCAN+rVV10, 0.18 (21%) in optB88-vdW and 0.27 (30%) in RPBE. These are too few for a pass.", "A lower arrangement may exist. A fragment that is no step's reactant has seldom had such a start.", "Of 161 random states and tops on covered faces, a search twice as long from another seed found one lower by over 0.1 eV for 29 (18%), by 1.12 eV at most, and only a higher one for 25. It found one for 1 of the 2 that had none.", "In 14 random cases with no spin in the narrower cells, VASP's r²SCAN+rVV10 gave the saddles' heights over their two ends within 0.008 eV of this program's on average (1.0% of their mean size), and 0.04 eV at worst."], "search": "The learned potential PET-MAD relaxed 56 starts, and then 32 changes to the lowest. Some were set aside, as it broke up (2 starts); a spectator broke up (2 starts); one of the slab's atoms left its site (1 start). Another learned potential relaxed the lowest again. DFT relaxed 6 of the proposed structures.", "reaction": "2 CH4(g) → C2H5* + 1.5 H2(g)", "its_energy_eV": {"covered": {"rev-vdW-DF2": 0.92, "r²SCAN+rVV10": 0.89, "optB88-vdW": 0.79, "RPBE": 1.83, "range": "1.04 eV, 94% of their mean size (0.13 eV without RPBE)", "signs": "agree"}, "clean": {"rev-vdW-DF2": 0.85, "r²SCAN+rVV10": 1.01, "optB88-vdW": 0.77, "RPBE": 1.36}}, "rise_from_the_clean_face_eV": {"rev-vdW-DF2": 0.07, "r²SCAN+rVV10": -0.12, "optB88-vdW": 0.01, "RPBE": 0.47, "range": "0.59 eV, 352% of their mean size (0.19 eV without RPBE)", "signs": "differ"}, "in_rev-vdW-DF2": {"bonded": "C to 1 Al", "bonded_on_the_clean_face": "C to 1 Al", "bonds_to_the_slab_Å": {"C1–Al(s)": [2.02]}, "own_bonds_Å": {"C1–H2": 1.11, "C1–H3": 1.1, "C1–C4": 1.53, "C4–H5": 1.11, "C4–H6": 1.1, "C4–H7": 1.1}, "bader_charge_e": -0.7, "bader_charges_e": {"C1": -0.62, "H2": -0.03, "H3": -0.01, "C4": 0.03, "H5": -0.04, "H6": -0.01, "H7": -0.01}, "work_function_eV": {"the_layer_alone": 4.16, "with_it": 4.11}, "to_the_nearest_spectators_Å": ["H3–H(l) 2.12", "H2–H(l) 2.32", "H7–H(l) 2.34"], "structure_Å": "C1 0.00 0.00 1.97; H2 -1.09 -0.08 2.13; H3 0.30 0.93 2.48; C4 0.70 -1.20 2.61; H5 0.43 -2.14 2.12; H6 0.43 -1.32 3.68; H7 1.79 -1.11 2.56; Al(s) 0.11 0.34 -0.01; H(l) 2.31 1.58 2.53; H(l) -3.33 0.54 2.19; H(l) 3.77 -2.31 2.23"}, "notes_on_the_results": {"doubts": ["C2H5*, with the layer, moves an atom of the slab by about 0.89 Å, so it doesn't simply lie on the face as that was cut."]}, "run_times": ["a search for a fragment's layers with the learned potential PET-MAD (200 atoms): 8,650 s on 16 vCPUs (AMD EPYC).", "anneals by molecular dynamics, and relaxations with a learned potential, and not DFT, 2 runs (130 to 137 atoms): 82 to 160 s each on one shared H100.", "relaxations with a learned potential, and not DFT, 3 runs (130 to 137 atoms): 2 s each on one shared H100.", "rev-vdW-DF2 relaxation of a slab in our DFT code, 15 runs (130 to 137 atoms): 125 to 381 s each on 16 vCPUs (AMD EPYC, Intel Xeon).", "rev-vdW-DF2 single point on a slab in our DFT code, with a search for lower electronic states, 3 runs (130 to 137 atoms): 50 to 233 s each on 16 vCPUs (AMD EPYC).", "a search for a fragment's poses with the learned potential PET-MAD (95 atoms): 159 s on 16 vCPUs (AMD EPYC).", "a search for a fragment's poses among spectators with the learned potential PET-MAD (137 atoms): 1,018 s on 16 vCPUs (Intel Xeon).", "r²SCAN+rVV10 single point on a slab in our DFT code, with a search for lower electronic states, 2 runs (130 to 137 atoms): 191 to 205 s each on 16 vCPUs (AMD EPYC).", "optB88-vdW single point on a slab in our DFT code, with a search for lower electronic states, 2 runs (130 to 137 atoms): 40 to 56 s each on 16 vCPUs (AMD EPYC).", "RPBE single point on a slab in our DFT code, with a search for lower electronic states, 2 runs (130 to 137 atoms): 40 to 49 s each on 16 vCPUs (AMD EPYC).", "rev-vdW-DF2 force constants of an adsorbate by finite differences in our DFT code, 2 runs (137 atoms): 523 to 756 s each on 16 vCPUs (AMD EPYC)."]}